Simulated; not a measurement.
{"material": "amorphous Hf₇₄Sr₂₆ oxide", "nominal_atomic_percent": {"Hf": 27.01, "O": 63.5, "Sr": 9.49}, "how_its_cells_were_made": "The learned potential PET-MAD-S 1.6 cooled 6 melts of about 100 atoms (starting temperature 4300 to 4500 K) at 94 to 99 K/ps, with its pressure corrected to DFT's, to 45% of their starting temperature, and then to 300 K in a few ps. VASP, in r²SCAN+rVV10 without spin, then relaxed each glass's atoms and volume at 0 K. Springs kept the hot anions from pairing. So fast a quench leaves more disorder than a real glass has, and the composition may really crystallise or unmix.", "cell": "Number 1 of 6. One cell's values scatter about the glass's.", "atoms_in_the_cell": {"Hf": 27, "O": 63, "Sr": 9}, "structure": {"method": "A learned potential's quench, last relaxed in r²SCAN+rVV10 by our DFT code.", "cubic_cell_side_angstrom": 11.07, "positions_angstrom": {"Hf": [[10.58, 10.69, 5.78], [2.64, 1.98, 2.47], [4.7, 6.61, 2.31], [8.89, 8.01, 5.3], [9.33, 9.62, 9.89], [2.82, 3.18, 8.86], [9.36, 4.97, 3.09], [0.64, 0.48, 8.45], [5.89, 2.68, 3.57], [6.4, 2.87, 9.34], [4.49, 0.11, 9.83], [10.4, 1.64, 3.03], [4.44, 3.8, 0.7], [7.35, 10.84, 4.43], [1.2, 5.0, 1.95], [5.1, 8.53, 4.78], [7.62, 0.8, 0.91], [4.82, 2.19, 6.55], [8.52, 5.48, 7.85], [10.07, 6.66, 0.2], [7.66, 8.35, 1.88], [6.63, 8.53, 7.59], [4.57, 9.9, 1.74], [3.36, 4.56, 4.42], [6.66, 5.58, 4.77], [2.72, 0.2, 4.95], [3.33, 9.55, 7.39]], "O": [[4.15, 2.3, 10.23], [10.89, 8.3, 10.25], [6.59, 6.87, 2.96], [1.82, 3.5, 3.54], [0.84, 0.76, 4.42], [6.83, 7.62, 5.53], [3.18, 9.33, 5.21], [1.03, 6.61, 0.77], [1.48, 10.63, 6.64], [2.42, 3.54, 1.02], [7.41, 4.07, 3.5], [2.79, 5.88, 2.89], [5.71, 8.21, 1.03], [2.61, 0.04, 8.99], [6.07, 9.74, 3.21], [2.37, 8.06, 8.16], [6.1, 10.01, 5.8], [4.68, 6.4, 4.6], [5.18, 3.91, 5.22], [10.84, 8.62, 5.41], [3.37, 9.84, 0.14], [0.95, 2.45, 9.04], [4.69, 8.13, 6.76], [3.83, 8.34, 2.9], [0.11, 5.76, 3.47], [6.32, 3.88, 11.05], [4.98, 3.62, 8.07], [5.69, 0.02, 0.44], [10.28, 5.25, 7.15], [8.67, 7.55, 7.33], [8.56, 10.18, 0.91], [8.45, 7.99, 10.96], [9.36, 0.44, 4.2], [2.76, 5.04, 9.23], [4.62, 2.14, 1.9], [8.74, 6.12, 4.61], [3.77, 2.0, 4.38], [9.21, 5.61, 9.85], [6.35, 6.85, 8.55], [10.37, 4.61, 1.2], [10.14, 3.3, 3.95], [6.49, 1.58, 5.33], [6.96, 1.13, 2.83], [8.47, 9.04, 3.58], [3.92, 0.41, 6.53], [8.92, 6.69, 1.88], [4.95, 9.64, 8.71], [3.13, 11.0, 2.85], [10.47, 1.28, 6.98], [0.91, 1.29, 1.75], [7.74, 1.48, 10.13], [8.04, 3.52, 8.5], [4.9, 4.46, 2.68], [2.31, 5.48, 5.73], [8.6, 10.05, 6.01], [7.07, 5.1, 6.57], [7.7, 9.79, 8.8], [10.42, 9.94, 8.03], [5.68, 1.2, 8.31], [4.41, 5.85, 0.47], [10.6, 0.21, 10.18], [2.84, 2.88, 6.87], [9.2, 1.93, 1.47]], "Sr": [[9.92, 2.97, 10.37], [1.69, 7.46, 4.38], [1.07, 10.24, 0.67], [0.12, 7.52, 7.77], [6.73, 6.28, 10.7], [8.05, 0.81, 7.59], [0.45, 3.58, 6.03], [2.81, 7.29, 10.35], [4.28, 5.87, 7.38]]}}, "density": {"method": "The volume that VASP's r²SCAN+rVV10 gave after the learned potential's quench.", "known_error": "It was 4% from the measured density (root mean square) in 45 oxide glasses and dense films.", "g_per_cm3": 8.1}, "thermal_conductivity": {"method": "Calculated by the harmonic theory of Allen and Feldman, in r²SCAN+rVV10 without spin, by our plane-wave PAW DFT code. That relaxed the cell's atoms again at its volume, to 0.003 eV/Å, and found its force constants by perturbation theory, at 500 eV and Γ. They were interpolated to 4×4×4 wavevectors, with the long-ranged forces of the Born charges. A mode's diffusivity sums its couplings to the others by the heat flux, and we gave that sum's delta function a Gaussian's standard deviation of 1 meV, which is four spacings of the lower half of the modes. The modes have Bose–Einstein statistics, and the structure is frozen at every temperature. Anharmonicity, the long free paths of sound waves, any electrons' heat and a film's interfaces are left out.", "known_error": "It usually reads low, and it failed its check on films. For about 55 bulk oxide glasses at room temperature, it gave a median 0.8 of the measured value, and 0.65 to 1.1 for eight in ten. About a quarter of those were measured as diffusivities, which we multiplied by our own heat capacities. For 19 oxide and nitride films the median was 0.8 too, but that range was 0.5 to 1.6, and it predicted the changes between one laboratory's films no better than assuming none. In–Zn and In–Ga–Zn oxides read 0.45 to 0.75, and no oxide of Hf or Zr could be checked. Other temperatures are nearly unchecked, and the cold values can be much lower still, as Si₃N₄'s was at 100 K.", "at_300_k_w_per_m_k": 0.749, "along_x_y_and_z_at_300_k_w_per_m_k": [0.751, 0.761, 0.737], "by_temperature_w_per_m_k": {"100 K": 0.398, "150 K": 0.529, "200 K": 0.628, "250 K": 0.699, "300 K": 0.749, "400 K": 0.812, "500 K": 0.847, "600 K": 0.868}}, "dielectric_response": {"method": "Perturbation theory in r²SCAN+rVV10 by our DFT code, on a shifted 2×2×2 mesh, with the ions' part from the harmonic modes at Γ. One soft mode can dominate that part in a cell.", "known_error": "These weren't themselves checked against measurements. In 356 oxide cells both constants were a median 2% above those of a method in VASP, whose static constant erred by about 25% against measured oxides. That one was 1.6 to 1.8 times too high for five of nine films with much La or Zr, and only 0.4 to 0.6 of the four highest measured constants, those of Nb₂O₅, SrTa₂O₆, LaLuO₃ and a bismuth borate.", "electronic_dielectric_constant": 3.95, "static_dielectric_constant": 16.3, "mean_born_charges_e": {"Hf": 4.68, "O": -2.38, "Sr": 2.62}}, "run_times": ["r²SCAN+rVV10 relaxation, perturbation theory with a field and Allen–Feldman sums in our DFT code (99 atoms): 877 s on 16 vCPUs (AMD EPYC)."]}